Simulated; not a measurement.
{"formula": "PmCl2F", "space_group": "R3m", "property": "effective masses", "method": {"name": "r²SCAN+rVV10 without spin–orbit coupling or phonons, as the bare bands' conductivity masses, averaged over each edge's carriers at 300 K", "program": "Our DFT code and BoltzTraP2 26.3.1", "known_error": "We have no test with 4f electrons in the core, and in our tests against HSE06 with spin–orbit coupling, r²SCAN's mean masses were 8% off for the electrons of 12 semiconductors and 13% off for the holes of nine, which were mostly too light."}, "notes": ["A carrier's mass is the harmonic mean over directions.", "The distance to the next band is the least at one k-point, among the states within 0.1 eV of the edge.", "Real 4f levels, which are left out, can lie within the gap, and then take the place of a band edge.", "Coordinates of k are in the reciprocal axes of the conventional cell.", "The remaining notes are on the crystal's structure and ground state.", "Pm is calculated as trivalent, with its 4f electrons held in the core, so their moment and levels are left out. Its PAW file is pslibrary's, regenerated with an added f projector that was set by agreement with VASP.", "The gap in r²SCAN+rVV10 is usually too narrow, but the 4f levels that are left out, above all Pr's and Tb's, can really lie inside a wide gap, and make the real one narrower still."], "structure": {"cell": {"a": 4.026, "c": 19.207}, "sites": [["Pm", "3a", 0, 0, 0], ["Cl", "3a", 0, 0, 0.2413], ["Cl", "3a", 0, 0, 0.4252], ["F", "3a", 0, 0, 0.6665]], "relaxed_in": "r²SCAN+rVV10", "starting_structure": "a calculated one from the Alexandria database"}, "values": {"electron_mass_mₑ": 1.2, "electron_masses_by_direction_mₑ": {"in the ab plane": 0.98, "along c": 2.0}, "electron_density_of_states_mass_mₑ": 1.2, "effective_density_of_conduction_states_at_300_K_per_cm3": 3.2e+19, "conduction_bottom_at": "zone-boundary point k = (0, 0, 1.5)", "distance_to_the_next_conduction_band_eV": 1.05, "hole_mass_mₑ": 1.3, "hole_masses_by_direction_mₑ": {"in the ab plane": 3.1, "along c": 0.61}, "hole_density_of_states_mass_mₑ": 1.7, "effective_density_of_valence_states_at_300_K_per_cm3": 5.8e+19, "valence_top_at": "Γ", "distance_to_the_next_valence_band_eV": 0.4}, "ground_state": {"method": "r²SCAN+rVV10", "program": "our DFT code", "energy_above_hull_meV_per_atom": 28, "magnetic_order_without_4f_moments": "none"}, "run_times": {"this_property": ["Our DFT code, r²SCAN+rVV10 single point with band energies, 5 runs (4 atoms, 108 k-points): from 8 s (bands at 80 k-points) to 22 s (bands at 320 k-points) on 4 vCPUs (Intel Xeon), summing to 65 s.", "BoltzTraP2, band interpolation and Boltzmann transport (4 atoms, 4 bands, 251 irreducible k-points): 8 s on 4 vCPUs (AMD EPYC).", "Together these used 4.9 vCPU-minutes."]}}